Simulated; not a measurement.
{"formula": "C4H5FO2", "space_group": "P2_1/c", "property": "band gap", "method": {"name": "HSE06, without phonons or spin–orbit coupling, but for the values that name the coupling", "program": "dft", "known_error": "In our tests on crystals of molecules or rare-gas atoms, HSE06's gap was 2 to 4.6 eV narrower than our G₀W₀'s and 3.8 narrower than one measured band gap, though 0.3 above one edge of absorption."}, "notes": ["Coordinates of k are in the reciprocal axes of the conventional cell."], "structure": {"cell": {"a": 5.018, "b": 9.771, "c": 9.727, "beta": 112.7}, "sites": [["C", "4e", 0.02, 0.0147, 0.2453], ["C", "4e", 0.2365, 0.1069, 0.2444], ["C", "4e", 0.3526, 0.736, 0.6175], ["C", "4e", 0.4124, 0.169, 0.374], ["H", "4e", 0.1539, 0.7331, 0.0262], ["H", "4e", 0.2304, 0.0844, 0.4909], ["H", "4e", 0.2658, 0.1271, 0.1421], ["H", "4e", 0.3217, 0.7334, 0.7222], ["H", "4e", 0.406, 0.6332, 0.5925], ["O", "4e", 0.0414, 0.0216, 0.6514], ["O", "4e", 0.3878, 0.1496, 0.5033], ["F", "4e", 0.1375, 0.0392, 0.8921]], "relaxed_in": "r²SCAN+rVV10", "starting_structure": "a measured one from the Crystallography Open Database"}, "values": {"band_gap_eV": 4.67, "gap_type": "direct", "valence_top_at": "zone-boundary point k = (0.5, 0, 0)", "conduction_bottom_at": "zone-boundary point k = (0.5, 0, 0)", "least_direct_gap_eV": 4.67, "band_gap_with_spin_orbit_eV": 4.67}, "ground_state": {"method": "r²SCAN+rVV10", "program": "dft", "energy_above_hull_meV_per_atom": 218, "band_gap_eV": 3.79, "magnetic_order": "none"}, "notes_on_the_results": {"notes": ["Spin–orbit coupling doesn't change the gap in r²SCAN on this structure, and so is taken not to change HSE06's.", "The remaining notes are on the crystal's structure and ground state.", "Its volume ends 8% smaller than in the measured structure from which it began. The calculation leaves out thermal and zero-point expansion."]}, "run_times": {"this_property": ["HSE06 single point with band energies (48 atoms, 12 k-points, bands at 7 k-points): 18 s on 16 vCPUs (AMD EPYC).", "r²SCAN single point, 2 runs (48 atoms): 6 s (24 k-points) and 10 s (96 k-points) on 16 vCPUs (AMD EPYC).", "r²SCAN single point with band energies, 3 runs (48 atoms, 24 k-points): from 8 s (bands at 9 k-points) to 19 s (bands at 68 k-points) on 16 vCPUs, summing to 38 s.", "r²SCAN+SOC single point with band energies (48 atoms, 24 k-points, with a search for the band edges over many further k-points): 22 s on 16 vCPUs (AMD EPYC).", "Together these used 25 vCPU-minutes.", "Of these, the runs added for a study of the band edges with spin–orbit coupling (methods run: r²SCAN, r²SCAN+SOC) used 20 vCPU-minutes.", "A calculation may also rest on runs that weren't added for it."]}}